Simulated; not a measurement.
{"formula": "FePd3Sb8", "space_group": "R-3", "property": "Bader charges", "method": {"name": "r²SCAN, with Bader's analysis of the density", "program": "our DFT code", "known_error": "In our tests on over 100 crystals, our DFT code's and VASP's mean charges of an element differed by 0.01 e in the median, and by about 0.3 e at most, in perchlorates, where our DFT code's match a calculation with all the electrons."}, "notes": ["Sites are numbered by element in the order of the structure's list, and are given only where an element's atoms differ by 0.05 e or more.", "A Bader charge is not an oxidation state: in a salt it's usually smaller, and in an alloy it also counts how the atoms share the space.", "Our own script averages the atoms' charges, and gives any maximum of the density on a bond between two like atoms of a non-metal or metalloid to those atoms.", "Electrons between the atoms, as in an electride, count as an atom's unless the density has a maximum there.", "The values leave out spin–orbit coupling.", "The remaining notes are on the crystal's structure and ground state.", "r²SCAN puts the magnetic metals Cr, Fe and Co too low in energy beside many of their compounds, so one that has been made can seem unstable, most of all where that element is among its competing phases.", "r²SCAN can give a metal moments that are too large, or that the real one lacks, and can choose the wrong order."], "values": {"mean_charges_e": {"Fe": 0.18, "Pd": -0.52, "Sb": 0.17}, "charges_of_unlike_sites_e": {"Sb1": 0.27, "Sb2": 0.14}, "mean_basin_volumes_Å3": {"Fe": 14.2, "Pd": 19.8, "Sb": 25.1}}, "structure": {"cell": {"a": 9.199, "c": 11.251}, "sites": [["Fe", "3a", 0, 0, 0], ["Pd", "9e", 0.5, 0, 0], ["Sb", "6c", 0, 0, 0.3738], ["Sb", "18f", 0.0012, 0.247, 0.1224]], "relaxed_in": "r²SCAN", "starting_structure": "a calculated one, made by putting other elements into a structure from the Materials Project or the Crystallography Open Database and relaxing it with the learned potential PET-OMat"}, "ground_state": {"method": "r²SCAN", "program": "our DFT code", "energy_above_hull_meV_per_atom": 47, "magnetic_order": "antiferromagnetic"}, "run_times": {"this_property": ["Our DFT code, r²SCAN single point with Bader charges, with its SCF unconverged (24 atoms, 160 k-points, spin-polarised): 11 min on 16 vCPUs (AMD EPYC).", "Our DFT code, r²SCAN single point with Bader charges (24 atoms, 160 k-points, spin-polarised): 32 min on 32 vCPUs (AMD EPYC).", "Together these used 20 vCPU-hours."]}}